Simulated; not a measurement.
{"formula": "V2Te2O9", "space_group": "P2_1/c", "property": "point defect", "of": {"defect": "Eu on Te's site", "site": ["Te", "4e", 0.4565, 0.2207, 0.5623]}, "method": {"name": "r²SCAN supercell at one k-point, searched from several starting structures in PBEsol, corrected for its size, and set against HSE06's band edges", "program": "VASP 6.6.1, with our DFT code for the band edges and the permittivity, and pydefect 0.10.1 for the correction", "known_error": "Levels of a 4f shell weren't checked against measurement, but in r²SCAN Eu's lay 1.1 and 2.9 eV nearer the valence band, in two crystals, than an empirical model of spectra puts them; formation energies were 0.5 eV off for Schottky and Frenkel pairs, nearly all in halides, and a like calculation of neutral oxygen vacancies was 0.8 eV off."}, "notes": ["Where Eu has a partly filled d or f shell, its levels are less sure, since r²SCAN misplaces such a shell. Spin–orbit coupling is left out, though it is strong in the f shell of Eu.", "Each charge's spin was set by Hund's rule. Only the nearest neighbours are listed, so longer bonds may be left out.", "The remaining notes are on the crystal's structure and ground state.", "In our tests on thirteen oxides of pentavalent V, the gap in r²SCAN was from 13% narrower than the measured one to 30% wider, and more often wider."], "caution": "Some of these results are doubtful; see the notes after them.", "structure": {"cell": {"a": 7.23, "b": 9.583, "c": 10.112, "beta": 93.96}, "sites": [["V", "4e", -0.0012, 0.249, 0.0397], ["V", "4e", 0.2915, 0.537, 0.2645], ["Te", "4e", 0.1377, 0.0205, 0.2881], ["Te", "4e", 0.4565, 0.2207, 0.5623], ["O", "4e", 0.0727, 0.6378, 0.57], ["O", "4e", 0.0611, 0.6394, 0.3058], ["O", "4e", 0.0951, 0.0601, 0.6739], ["O", "4e", 0.1695, 0.1512, 0.4292], ["O", "4e", 0.1906, 0.6417, 0.9498], ["O", "4e", 0.2435, 0.1963, 0.125], ["O", "4e", 0.3472, 0.0422, 0.8983], ["O", "4e", 0.4081, 0.7024, 0.2802], ["O", "4e", 0.4452, 0.0418, 0.6433]], "relaxed_in": "r²SCAN", "starting_structure": "a measured one from the Crystallography Open Database"}, "values": {"stable_charges": null, "transition_levels": null, "formation_energy_with_fermi_level_at_valence_band_top_eV": null, "formation_energy_with_fermi_level_in_mid_gap_eV": null}, "ground_state": {"method": "r²SCAN", "program": "our DFT code", "energy_above_hull_meV_per_atom": 0, "magnetic_order": "none"}, "notes_on_the_results": {"notes": ["Charges from +3 to −3 were calculated, in a supercell of 104 atoms whose images lie 12.0 Å apart. There, at one mean-value k-point, away from Γ, VASP relaxed 30 defect structures with PBEsol, and then, with r²SCAN, the best at each charge that the defect held. A relaxation stops, often at its first step in the second functional, once it is predicted to gain under 4 meV more in the first or 8 meV in the second, and that gain is counted. One that runs out of steps may have up to 50 meV left. The size correction (after Kumagai and Oba) uses a static permittivity of 14 to 22 by axis. Of two sites it is on the one that is lowest at a charge of −1, by 0.02 eV in PBEsol. Its other charges were started only there, and on another site its levels may differ.", "The band edges are HSE06's, by our DFT code, 3.2 eV apart. Aligned by the mean electrostatic potential, HSE06's valence-band top lies 0.51 eV below r²SCAN's, and its conduction-band bottom 0.56 eV above r²SCAN's, whose gap is 2.16 eV with the supercell's settings. These values leave out spin–orbit coupling, which hardly changes the ground state's gap. Unless it is said below, a deep level stays put while those edges move, so its depth changes by that edge's shift.", "The defect's levels aren't settled, since at a charge of −3 a run didn't finish or didn't settle.", "The study goes on without counting those runs of the defect, so none of the numbers below is settled. That leaves no calculated state at a charge of −3, though one there may be stable. It may lie far lower, so any formation energy below may be far too high, and any charge beyond those that were calculated is a guess. As the Fermi level rises through the gap, the defect's charge goes from +1 to −1, then −2. (+1/−1) lies 1.37 eV above the valence-band top and 1.86 eV below the conduction-band bottom. It takes more than one electron at once (negative U), and there the charge 0 lies 0.37 eV higher. (−1/−2) lies 2.09 eV above the valence-band top and 1.14 eV below the conduction-band bottom.", "At a charge of −1, with six unpaired electrons and 96% of the atoms' spin on one Eu, it has 6 O at 2.24 to 2.49 Å, where Te had 4 O at 1.88 to 2.49 Å, and lies 0.3 Å off the site. At a charge of −2, with seven unpaired electrons and 89% of the atoms' spin on one Eu, it has 6 O at 2.37 to 2.49 Å, where Te had 4 O at 1.88 to 2.49 Å, and lies 0.5 Å off the site. At a charge of +1, with six unpaired electrons and 96% of the atoms' spin on one Eu, it has 7 O at 2.30 to 2.57 Å, where Te had 4 O at 1.88 to 2.49 Å, and lies 0.4 Å off the site, and 3 O atoms have moved 0.7 to 0.8 Å off their sites.", "Formation energy, not settled: 1.69 eV with the Fermi level in mid-gap (0.56 eV at the valence-band top and −1.07 eV at the conduction-band bottom), under the conditions of growth that favour the defect most, with chemical potentials, counted from the elements at 0 K, of −7.55 eV for Eu and −0.98 eV for Te, in equilibrium with O₂ gas at 1000 K and 1 bar and solid EuVO₄ from the Materials Project. Where the energy is below zero, the defect would form until it had moved the Fermi level.", "At a charge of 0 the defect can capture a hole from the valence-band top, which frees 1.74 eV. Its luminescence isn't settled, since its levels aren't, so these numbers are only for information. The atoms then move, by 5.1 amu^½ Å in mass-weighted distance, and give 1.17 eV to phonons, so the emission peaks at 0.57 eV. Of that relaxation, 0.21 eV is the correction for the cell's size, mostly for the ions' polarisation beyond it. The motion and its forces are only those within the cell. By the forces that set off that motion, the phonons' mean energy is 38 meV, and so the Huang–Rhys factor is 31. That makes the band 0.50 eV wide at half its height in the cold, and 0.63 eV at 300 K. The two states' parabolas cross 0.07 eV up, which is the classical barrier to capture without light. Any error in HSE06's gap passes into these energies. This capture is at the level (+1/0), 1.74 eV above the valence-band top and 1.49 eV below the conduction-band bottom. That isn't among the levels above, since the state at a charge of 0 misses being stable by 0.37 eV where it comes nearest. In that state, with seven unpaired electrons and 87% of the atoms' spin on one Eu, it has 7 O at 2.30 to 2.54 Å, where Te had 4 O at 1.88 to 2.49 Å, and lies 0.4 Å off the site.", "These further numbers aren't settled. A state at a charge of +3 isn't counted, since a carrier is too loosely held for this method to be trusted on its energy. If it is counted, then by r²SCAN's own states, at +3, +2, +1, 0, −1 and −2, (+3/+1) lies 0.03 eV above the valence-band top. A carrier in a wide orbital is counted from its band edge there, and moves with it from r²SCAN to HSE06. The energy of so spread a hole depends on the cell. At its one k-point, the perfect crystal's highest filled level lies 0.07 eV below the valence-band top."]}, "run_times": {"this_property": ["Our DFT code, r²SCAN single point (52 atoms, 16 k-points): 13 s on 16 vCPUs (AMD EPYC).", "Our DFT code, HSE06 single point with band energies (52 atoms, 16 k-points, bands at 3 k-points): 6.9 min on 32 vCPUs (AMD EPYC).", "Our DFT code, r²SCAN single point with band energies (52 atoms, 36 k-points, bands at 4 k-points): 22 s on 16 vCPUs (AMD EPYC).", "Our DFT code, r²SCAN DFPT Γ-point phonons, permittivity and Born charges with their ground state (52 atoms, 24 k-points, further k-points of its own for the field's response): 5.8 min on 16 vCPUs (AMD EPYC).", "pydefect, finite-size charge corrections, 33 runs: 1 to 9 s each on 4 vCPUs, summing to 94 s.", "Its runs, timed or not, include those on the perfect crystal, and any on an element, but not those behind its hull of competing phases."]}}